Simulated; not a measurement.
{"material": "amorphous Mg₀.₉Y₀.₁O₁.₀₅ on GaN", "family": "amorphous insulators on GaN and silicon carbide", "design": {"channel": "GaN", "host": "Mg", "guest": "Y", "share": 0.1, "nitrogen": 0}, "what": "one cell of amorphous Mg₀.₉Y₀.₁O₁.₀₅", "formula": "Mg56Y6O65", "method": "Quenched from the melt with the learned potential PET-MAD, which also gave the vibrations, and relaxed with its cell in r²SCAN (our DFT code). The gap with vibrations is from one snapshot, so its difference from the gap at rest is noisy. A gap is at Γ. It passes over one filled level for every 20 anions, and up to as many empty ones that are spread over fewer than ten atoms. The optical permittivity is from r²SCAN in VASP.", "check_against_measurements": {"summary": "Barriers for holes were compared with 18 photoemission values from three groups, mostly of simple oxides on GaN. A change of insulator within one group's values was 0.63 eV off, against 1.03 eV for predicting no change, but among the metal oxides alone it was hardly better than predicting no change. Barriers for electrons failed the same check (1.6 eV off, no better than no change), and oxynitrides, the interface's own dipole and the other properties are unchecked.", "properties": {"barrier for holes": {"bar": "missed, with an error in a change of 0.63 eV, where 0.5 was allowed and predicting no change gives 1.03", "least_change_taken_as_resolved": "0.65 eV"}}, "failed": {"barrier for electrons": "an error in a change of 1.63 eV, against a bar of 0.50 and 1.60 for predicting no change"}}, "known_limit": "Against 12 measured cases on GaN and SiC, ten of this method's conduction edges were within about 0.8 eV, as often high as low. MgO's was about 3 eV too low, and that of an oxide of Al and Ti 1.5 eV too high. So a change in the barrier for electrons between insulators was no better than predicting none.", "caveats": ["By our own rule, a cell is partly crystallised if its cations' strongest Bragg peak is over half a perfect crystal's. Glassy ones have 0.15 to 0.4 of it, and some lie between.", "The hybrid's gaps of these glasses can miss those of real films by about 2 eV either way. Silica's is 9.9 eV against a measured 8.9 (Afanas'ev and Stesmans, 2000), and MgO's barriers on GaN are 2.3 eV for holes and 0.1 for electrons, against a measured 1.2 and 2.8 (Supardan and colleagues, 2019)."], "quench_ps": 13.8, "partly_crystallised": false, "density_g_cm3": 3.194, "optical_permittivity_zz": 3.033, "gap_ev": {"r2scan": 3.279, "hse06": 4.224, "dielectric_dependent_pbe0": 5.693, "dielectric_dependent_pbe0_with_vibrations": 5.531}, "cations": {"Mg": {"anions_around": 4.482, "median_bond_angstrom": 2.012}, "Y": {"anions_around": 6.5, "median_bond_angstrom": 2.331}}, "largest_force_left_ev_angstrom": 0.02, "structure_from_learned_potential": {"lattice_angstrom": [[11.502, 0.0, 0.0], [0.0, 11.502, 0.0], [0.0, 0.0, 11.502]], "sites_fractional": [["Mg", 0.427, 0.3421, 0.4799], ["Mg", 0.8162, 0.7337, 0.914], ["Mg", 0.1341, 0.1034, 0.5259], ["O", 0.3835, 0.2017, 0.3869], ["O", 0.0495, 0.6197, 0.8762], ["O", 0.5189, 0.1362, 0.8361], ["Mg", 0.237, 0.2655, 0.3483], ["O", 0.2048, 0.4879, 0.0177], ["O", 0.1948, 0.872, 0.2878], ["O", 0.955, 0.4129, 0.1017], ["Mg", 0.44, 0.8846, 0.5823], ["Mg", 0.1072, 0.1985, 0.823], ["O", 0.6906, 0.8989, 0.355], ["O", 0.2079, 0.784, 0.9686], ["Mg", 0.7061, 0.4949, 0.0081], ["Mg", 0.6362, 0.999, 0.4925], ["Mg", 0.9316, 0.4714, 0.9338], ["O", 0.3617, 0.0681, 0.149], ["Mg", 0.9483, 0.1347, 0.651], ["O", 0.2641, 0.5848, 0.3087], ["Mg", 0.3676, 0.4325, 0.9669], ["Mg", 0.8611, 0.9441, 0.7518], ["O", 0.9277, 0.526, 0.6512], ["Mg", 0.1654, 0.5242, 0.4579], ["O", 0.0909, 0.2433, 0.6398], ["O", 0.4652, 0.5242, 0.56], ["O", 0.6304, 0.3261, 0.63], ["Y", 0.2848, 0.9001, 0.1068], ["Mg", 0.7136, 0.37, 0.7743], ["O", 0.8164, 0.6364, 0.2823], ["O", 0.9203, 0.8633, 0.9694], ["Mg", 0.6308, 0.4545, 0.5126], ["O", 0.4429, 0.9073, 0.9504], ["Mg", 0.3067, 0.8876, 0.4064], ["O", 0.8421, 0.5975, 0.0085], ["Mg", 0.0099, 0.0695, 0.9965], ["O", 0.7808, 0.3433, 0.9315], ["O", 0.6555, 0.798, 0.9016], ["O", 0.2566, 0.3849, 0.4746], ["O", 0.0426, 0.3732, 0.8452], ["O", 0.414, 0.6073, 0.8602], ["Mg", 0.0861, 0.0091, 0.2728], ["Mg", 0.8221, 0.2966, 0.0947], ["O", 0.5983, 0.6359, 0.0688], ["Mg", 0.5646, 0.8236, 0.0499], ["Mg", 0.2618, 0.1925, 0.0883], ["Mg", 0.7755, 0.9675, 0.9879], ["Mg", 0.7604, 0.8025, 0.5899], ["O", 0.787, 0.3909, 0.4417], ["Mg", 0.4653, 0.1008, 0.2881], ["Mg", 0.9916, 0.85, 0.1289], ["Mg", 0.133, 0.6408, 0.0254], ["O", 0.048, 0.6905, 0.1661], ["O", 0.0227, 0.472, 0.3852], ["Mg", 0.0489, 0.6338, 0.7052], ["Mg", 0.889, 0.0026, 0.4656], ["O", 0.3074, 0.3833, 0.7994], ["O", 0.5923, 0.8176, 0.6232], ["Mg", 0.3496, 0.7723, 0.8721], ["O", 0.9694, 0.0795, 0.8172], ["O", 0.6872, 0.4153, 0.1622], ["Mg", 0.5374, 0.8273, 0.3154], ["Mg", 0.035, 0.8236, 0.5533], ["O", 0.7819, 0.9748, 0.5959], ["O", 0.6734, 0.1459, 0.4121], ["O", 0.0215, 0.9894, 0.575], ["Mg", 0.8243, 0.8006, 0.3303], ["Mg", 0.6671, 0.5708, 0.2378], ["O", 0.3507, 0.8354, 0.7182], ["Mg", 0.5417, 0.1933, 0.679], ["Mg", 0.3809, 0.5181, 0.7141], ["O", 0.1221, 0.1956, 0.9937], ["O", 0.1001, 0.9782, 0.1062], ["O", 0.9057, 0.1725, 0.4896], ["Mg", 0.2242, 0.955, 0.7086], ["Mg", 0.6906, 0.3031, 0.3204], ["O", 0.92, 0.9413, 0.281], ["Mg", 0.9731, 0.3659, 0.6898], ["O", 0.2672, 0.9891, 0.5408], ["Mg", 0.2616, 0.4701, 0.1857], ["Mg", 0.3605, 0.2123, 0.8247], ["O", 0.7072, 0.6096, 0.557], ["Mg", 0.7599, 0.2441, 0.5424], ["Mg", 0.3925, 0.1036, 0.5227], ["Y", 0.8778, 0.5666, 0.458], ["O", 0.2096, 0.5612, 0.6764], ["Mg", 0.8243, 0.1755, 0.8682], ["O", 0.8466, 0.1174, 0.0389], ["Mg", 0.2531, 0.7221, 0.6145], ["Mg", 0.5496, 0.6756, 0.5469], ["O", 0.6475, 0.9659, 0.0987], ["Mg", 0.4024, 0.5909, 0.4066], ["O", 0.1116, 0.8016, 0.7082], ["Mg", 0.7844, 0.6038, 0.7081], ["O", 0.684, 0.5335, 0.8248], ["O", 0.8323, 0.2307, 0.249], ["O", 0.5472, 0.3963, 0.3657], ["O", 0.3909, 0.26, 0.9968], ["Mg", 0.4586, 0.6346, 0.1678], ["Y", 0.742, 0.0631, 0.2383], ["O", 0.3904, 0.2439, 0.6246], ["Mg", 0.9194, 0.5714, 0.1615], ["O", 0.4617, 0.9619, 0.3958], ["O", 0.1281, 0.6955, 0.4856], ["O", 0.8497, 0.7624, 0.7414], ["O", 0.3818, 0.7482, 0.4905], ["Mg", 0.5216, 0.3572, 0.1899], ["O", 0.2397, 0.1011, 0.7856], ["O", 0.58, 0.1892, 0.1884], ["O", 0.5433, 0.6518, 0.3285], ["Mg", 0.2424, 0.3264, 0.6374], ["O", 0.4385, 0.8024, 0.1731], ["O", 0.8385, 0.2599, 0.7084], ["Mg", 0.0622, 0.7997, 0.8726], ["Y", 0.9655, 0.2908, 0.3589], ["Mg", 0.1709, 0.4859, 0.8405], ["O", 0.2011, 0.3155, 0.1942], ["O", 0.8901, 0.7715, 0.4821], ["Mg", 0.1456, 0.7096, 0.31], ["Y", 0.5703, 0.9427, 0.7886], ["O", 0.4192, 0.4751, 0.1287], ["Mg", 0.0992, 0.3485, 0.0543], ["Mg", 0.5753, 0.6446, 0.892], ["O", 0.5209, 0.0369, 0.6158], ["Y", 0.5085, 0.1035, 0.0247], ["O", 0.7345, 0.0241, 0.8369], ["O", 0.1127, 0.1508, 0.3638]]}, "structure_after_r2scan": {"lattice_angstrom": [[11.8, -0.169, 0.076], [-0.169, 11.236, -0.183], [0.076, -0.183, 11.513]], "sites_fractional": [["Mg", 0.4266, 0.3497, 0.4758], ["Mg", 0.8149, 0.7345, 0.91], ["Mg", 0.1393, 0.0992, 0.5242], ["O", 0.3815, 0.2053, 0.381], ["O", 0.0505, 0.6194, 0.8795], ["O", 0.5174, 0.1424, 0.8352], ["Mg", 0.2368, 0.2662, 0.3469], ["O", 0.2082, 0.4917, 0.0199], ["O", 0.1946, 0.8705, 0.2921], ["O", 0.9554, 0.415, 0.1014], ["Mg", 0.4372, 0.8816, 0.585], ["Mg", 0.1078, 0.1976, 0.822], ["O", 0.6892, 0.8946, 0.3569], ["O", 0.2128, 0.7825, 0.9691], ["Mg", 0.7038, 0.5081, 0.0135], ["Mg", 0.6384, 0.9955, 0.499], ["Mg", 0.9301, 0.4712, 0.9351], ["O", 0.3591, 0.0695, 0.1427], ["Mg", 0.9483, 0.1314, 0.6431], ["O", 0.2512, 0.586, 0.3146], ["Mg", 0.3701, 0.4431, 0.9678], ["Mg", 0.8586, 0.9465, 0.7562], ["O", 0.9304, 0.5244, 0.6513], ["Mg", 0.1611, 0.5197, 0.4571], ["O", 0.0951, 0.2412, 0.6362], ["O", 0.4675, 0.5237, 0.5583], ["O", 0.6389, 0.3247, 0.6373], ["Y", 0.2826, 0.8948, 0.1149], ["Mg", 0.7233, 0.3664, 0.7777], ["O", 0.8113, 0.6231, 0.2906], ["O", 0.9203, 0.8689, 0.9671], ["Mg", 0.6333, 0.4503, 0.5265], ["O", 0.4526, 0.9104, 0.9452], ["Mg", 0.3058, 0.8843, 0.4083], ["O", 0.8442, 0.6045, 0.0105], ["Mg", 0.0099, 0.0665, 0.9983], ["O", 0.7862, 0.3469, 0.9324], ["O", 0.662, 0.8052, 0.8902], ["O", 0.2617, 0.3903, 0.4747], ["O", 0.0429, 0.3715, 0.8459], ["O", 0.4187, 0.6094, 0.857], ["Mg", 0.0843, 0.0016, 0.2749], ["Mg", 0.819, 0.299, 0.0953], ["O", 0.5947, 0.6425, 0.0463], ["Mg", 0.5652, 0.8236, 0.0402], ["Mg", 0.2612, 0.1943, 0.0843], ["Mg", 0.7741, 0.9728, 0.9862], ["Mg", 0.7572, 0.7997, 0.5901], ["O", 0.7797, 0.3937, 0.4419], ["Mg", 0.4602, 0.0996, 0.2821], ["Mg", 0.9822, 0.8488, 0.1268], ["Mg", 0.1299, 0.6413, 0.0297], ["O", 0.0417, 0.6918, 0.1694], ["O", 0.0207, 0.459, 0.394], ["Mg", 0.0543, 0.6294, 0.7083], ["Mg", 0.8887, 0.9852, 0.4659], ["O", 0.3072, 0.3851, 0.8014], ["O", 0.5902, 0.8209, 0.6106], ["Mg", 0.3539, 0.7743, 0.8723], ["O", 0.9708, 0.0796, 0.8121], ["O", 0.6821, 0.4183, 0.1597], ["Mg", 0.5367, 0.8321, 0.3106], ["Mg", 0.0262, 0.8197, 0.5646], ["O", 0.7819, 0.9767, 0.6014], ["O", 0.6685, 0.1441, 0.4159], ["O", 0.022, 0.988, 0.5662], ["Mg", 0.817, 0.7927, 0.3283], ["Mg", 0.6631, 0.5372, 0.2902], ["O", 0.3471, 0.8347, 0.719], ["Mg", 0.5367, 0.1996, 0.679], ["Mg", 0.379, 0.522, 0.7111], ["O", 0.1237, 0.1949, 0.9923], ["O", 0.0999, 0.9733, 0.1073], ["O", 0.8997, 0.1642, 0.4819], ["Mg", 0.2293, 0.9566, 0.7103], ["Mg", 0.6833, 0.2932, 0.323], ["O", 0.9147, 0.9352, 0.2753], ["Mg", 0.9803, 0.3649, 0.689], ["O", 0.2696, 0.9906, 0.5428], ["Mg", 0.2624, 0.4746, 0.1854], ["Mg", 0.3616, 0.217, 0.83], ["O", 0.7102, 0.6128, 0.5561], ["Mg", 0.7626, 0.2416, 0.5423], ["Mg", 0.3978, 0.1041, 0.5151], ["Y", 0.8841, 0.5637, 0.4605], ["O", 0.2101, 0.5598, 0.6798], ["Mg", 0.8364, 0.181, 0.8683], ["O", 0.854, 0.1223, 0.0372], ["Mg", 0.2466, 0.7236, 0.616], ["Mg", 0.5553, 0.6741, 0.5275], ["O", 0.6499, 0.9655, 0.099], ["Mg", 0.3902, 0.5929, 0.406], ["O", 0.1122, 0.8048, 0.712], ["Mg", 0.7907, 0.6017, 0.704], ["O", 0.6936, 0.5354, 0.8221], ["O", 0.8243, 0.2319, 0.2483], ["O", 0.5562, 0.404, 0.3655], ["O", 0.3947, 0.2661, 0.0003], ["Mg", 0.48, 0.6343, 0.1647], ["Y", 0.7405, 0.0572, 0.2433], ["O", 0.3947, 0.2507, 0.6187], ["Mg", 0.9104, 0.5724, 0.1613], ["O", 0.4567, 0.9632, 0.3909], ["O", 0.1129, 0.6887, 0.4929], ["O", 0.8519, 0.7645, 0.7366], ["O", 0.3692, 0.7465, 0.4914], ["Mg", 0.521, 0.355, 0.1824], ["O", 0.2413, 0.1063, 0.7882], ["O", 0.5779, 0.1878, 0.1907], ["O", 0.5408, 0.6545, 0.3368], ["Mg", 0.2463, 0.325, 0.6366], ["O", 0.4408, 0.8015, 0.1699], ["O", 0.8455, 0.2606, 0.7052], ["Mg", 0.0673, 0.8023, 0.8775], ["Y", 0.9656, 0.2785, 0.3528], ["Mg", 0.1725, 0.485, 0.8438], ["O", 0.1985, 0.3166, 0.195], ["O", 0.8865, 0.7813, 0.4785], ["Mg", 0.1344, 0.708, 0.3154], ["Y", 0.5779, 0.9497, 0.7835], ["O", 0.4187, 0.4775, 0.1368], ["Mg", 0.0973, 0.3498, 0.057], ["Mg", 0.5796, 0.6463, 0.8758], ["O", 0.5185, 0.0389, 0.614], ["Y", 0.5076, 0.1028, 0.0216], ["O", 0.7355, 0.035, 0.8393], ["O", 0.1135, 0.1479, 0.3646]]}, "run_times": ["r²SCAN and HSE06 on the channel's crystal in our DFT code (4 atoms): 11 s on 16 vCPUs (Intel Xeon).", "melt, quench and vibrations of the glass with PET-MAD, 6 runs (127 atoms): 1,212 to 2,663 s each on 4 vCPUs (AMD EPYC, Intel Xeon).", "r²SCAN relaxation of the glass in our DFT code, 6 runs (127 atoms): 217 to 821 s each on 16 vCPUs (Intel Xeon).", "levels of the glass in our DFT code, once with HSE06 and twice with dielectric-dependent PBE0, 6 runs (127 atoms): 315 to 1,377 s each on 16 vCPUs (AMD EPYC, Intel Xeon).", "melt and quench of the insulator on the channel with PET-MAD, 10 runs (310 atoms): 1,360 to 2,900 s each on 16 vCPUs (AMD EPYC, Intel Xeon).", "r²SCAN relaxation of the stack in our DFT code, 10 runs (400 atoms): 349 to 576 s each on 16 vCPUs (AMD EPYC, Intel Xeon)."]}